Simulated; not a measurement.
{"formula": "Ag2As2O7", "space_group": "C2/m", "property": "electric field gradients and quadrupole couplings", "method": {"name": "r²SCAN", "program": "dft", "known_error": "In our tests on 74 crystals, none a known magnet or with a U, 83 quadrupole couplings lay typically 10% from the measured ones, but small ones can be far off, and in four salts with nearly degenerate d orbitals Fe's Mössbauer splittings were mostly 1.6 to 3 times too large."}, "notes": ["The gradients are for atoms at rest. Vzz is the tensor's principal value of largest size. A coupling is the size of eQVzz/h, for the isotope's tabulated quadrupole moment Q (Stone, IAEA, INDC(NDS)-0833, 2021). A site's number counts its element's sites in the structure's order.", "The gradients are those of the magnetic state, whose order, uneven filling of the orbitals or slight distortion can give a site a gradient or an asymmetry that the structure's symmetry forbids. Where it makes a site's atoms differ, the largest is given. An NQR line leaves out the hyperfine field of that order, which would split it.", "The remaining notes are on the crystal's structure and ground state.", "r²SCAN can choose the wrong magnetic order, or give one to a crystal that really has none."], "caution": "The crystal's structure or ground state is in some doubt; see the notes after the results.", "values": {"sites": {"Ag": {"Vzz_1e21_V_per_m2": -10.1, "asymmetry": 0.23}, "As": {"Vzz_1e21_V_per_m2": 14.3, "asymmetry": 0.31, "Vzz_axis": "towards a neighbouring O", "isotope": "75As", "quadrupole_coupling_size_MHz": 108, "highest_NQR_line_MHz": 54.7}, "O1": {"Vzz_1e21_V_per_m2": 18.6, "asymmetry": 0.02, "isotope": "17O", "quadrupole_coupling_size_MHz": 11.5, "highest_NQR_line_MHz": 3.45}, "O2": {"Vzz_1e21_V_per_m2": -12.6, "asymmetry": 0.77, "isotope": "17O", "quadrupole_coupling_size_MHz": 7.82, "highest_NQR_line_MHz": 2.15}, "O3": {"Vzz_1e21_V_per_m2": 13.8, "asymmetry": 0.72, "isotope": "17O", "quadrupole_coupling_size_MHz": 8.54, "highest_NQR_line_MHz": 2.37}}}, "structure": {"cell": {"a": 7.48, "b": 8.988, "c": 4.812, "beta": 108.02}, "sites": [["Ag", "4g", 0, 0.3059, 0], ["As", "4i", 0.2061, 0, 0.4104], ["O", "2c", 0, 0, 0.5], ["O", "4i", 0.3799, 0, 0.7362], ["O", "8j", 0.2149, 0.1553, 0.2252]], "relaxed_in": "r²SCAN", "starting_structure": "a calculated one from the Alexandria database"}, "ground_state": {"method": "r²SCAN", "program": "dft", "energy_above_hull_meV_per_atom": 51, "magnetic_order": "antiferromagnetic"}, "notes_on_the_results": {"notes": ["By Löwdin's projections, As's p orbital along the axis of Vzz holds 0.65 electrons, and the two across it 0.66 each on average. These counts move charge from anions to cations, so they compare only between sites with like neighbours, and to about 0.03 electron. In our tests an imbalance of under 0.2 electron followed the gradient poorly.", "The remaining notes are on the crystal's structure and ground state.", "Without a U, the gap in r²SCAN of a compound with moments on an open d shell can be several times too narrow."]}, "run_times": {"this_property": ["r²SCAN single point with electric field gradients (22 atoms, 144 k-points, spin-polarised): 24 s on 16 vCPUs (AMD EPYC).", "r²SCAN single point (22 atoms, 144 k-points, spin-polarised): 36 s on 16 vCPUs (AMD EPYC).", "Together these used 16 vCPU-minutes."]}}